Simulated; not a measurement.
{"series": "The residual resistivity of CuAl2 (θ phase) with Zr on sites of Al", "what_changes": "their number", "about": "These values are gathered from the members' own records, and the series may have further members that aren't given here. A pair of members is compared in the methods that have both. The methods disagree on it if two put it in opposite orders, each by more than any stated margin, and it's otherwise too close to tell if one is within that margin. Signs are counted likewise. A percentage is null where the mean size is within the margin. Agreement between methods doesn't show that they're right.", "quantities": [{"quantity": "the residual resistivity, in µΩ·cm", "methods_and_checks": ["The Kubo–Greenwood formula on plane-wave DFT in VASP, with our own extrapolation from an added scattering rate η to none, in three random supercells of about 200 sites, with their atoms at rest after relaxations by a learned potential and then PBEsol. The cells' scatter leaves a value unsure by several per cent or more, in all the methods alike, so close members' order is unsure. We didn't calculate whether a crystal would hold so much disorder. We compared about 680 of our results with about 3 defects for each 100 sites, in PBEsol, with the dilute limit by another method and program, which they needn't match exactly. In hosts with ample carriers, about 530 defects with no spin gave a median of 0.99 times that limit, with four fifths between 0.78 and 1.22 times, and all between 0.3 and 2.5. Another 70 weak scatterers, whose limit is under 5 µΩ·cm, gave 0.8 to 2.3 times, and 34 that were run with spin 0.2 to 1.9. In semimetals and other hosts with few carriers, 46 gave 0.1 to 3.3 times. That leaves out the cases that we call unresolved and ten whose guests lay in another place, and no larger amount was compared. The functionals share these errors, so their spread is no bound on them. This method narrowly passed its lab check on crystals. r²SCAN (or PBEsol, for three with moments) was off by a factor of 1.32 on average, where our limit for passing is 1.35, against the measured residual resistivities of 21 crystals with 2 to 26% of vacancies or solutes. It gave 0.6 to 1.3 times the measured value, but 3.5 times for one nitride whose perfect crystal is unstable. It put in the right order all ten pairs that differ only in amount, and whose measured values differ by over 20%. None had interstitials or exchanged atoms, and none was of NiAl, TiN, Ru, Mo, Rh or Ir."], "members": [{"member": "2.9 for each 100 of all its sites, which is 4% of its Al sites", "note": "In the relaxation up to 16 of a cell's atoms on sites moved by over 0.6 Å, so many of its defects may have changed their form, and the name says only how they began.", "r²SCAN": 31.8, "PBEsol": 30.6, "LDA": 30.2}, {"member": "6.2 for each 100 of all its sites, which is 9% of its Al sites", "note": "In the relaxation up to 11 of a cell's atoms on sites moved by over 0.6 Å, so many of its defects may have changed their form, and the name says only how they began. A relaxation stopped early, with forces of up to 0.16 eV/Å and pressures of up to 0.2 GPa.", "r²SCAN": 70.5, "PBEsol": 69.7, "LDA": 69.6}, {"member": "11.9 for each 100 of all its sites, which is 18% of its Al sites", "note": "In the relaxation up to 18 of a cell's atoms on sites moved by over 0.6 Å, so many of its defects may have changed their form, and the name says only how they began.", "r²SCAN": 116.0, "PBEsol": 112.0, "LDA": 111.0}], "agreement": {"margin": 2.0, "all methods": {"on_each_member's_sign": {"agree": 3, "disagree": 0}, "on_each_pair's_order": {"agree": 3, "disagree": 0}}, "PBEsol against r²SCAN": {"on_each_member's_sign": {"agree": 3, "disagree": 0}, "on_each_pair's_order": {"agree": 3, "disagree": 0}, "mean_difference": -2.0, "mean_absolute_difference_as_percent_of_the_mean_size": 2.7, "mean_absolute_difference_in_changes_between_members_as_percent_of_their_mean_size": 3.8}, "LDA against r²SCAN": {"on_each_member's_sign": {"agree": 3, "disagree": 0}, "on_each_pair's_order": {"agree": 3, "disagree": 0}, "mean_difference": -2.5, "mean_absolute_difference_as_percent_of_the_mean_size": 3.4, "mean_absolute_difference_in_changes_between_members_as_percent_of_their_mean_size": 4.9}}}]}